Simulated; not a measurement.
{"formula": "RhSn2", "space_group": "Cmce", "property": "core-level binding energy in X-ray photoemission", "of": {"line": "Rh 3d5/2"}, "method": {"name": "HSE06 without the valence electrons' spin–orbit coupling, with a core electron lifted to the Fermi level on one atom in a supercell of 48 atoms, and the valence electrons relaxed (ΔSCF)", "program": "dft", "known_error": "In our tests without moments, this calculation in HSE06 put 15 measured lines of elements past Ti too low by 0.4 to 2.8 eV, so only differences between one element's crystals should be set against measurements."}, "notes": ["The energies are the calculation's own, with no measured line to set their scale. In the supercell, the DFT code's search for a lower state of the electrons was off. Satellites, vibrations and surfaces are left out."], "values": {"binding_energy_from_the_fermi_level_eV": 304.95, "counted_from": "the Fermi level"}, "structure": {"cell": {"a": 12.292, "b": 6.325, "c": 6.328}, "sites": [["Rh", "8d", 0.118, 0, 0], ["Sn", "8e", 0.25, 0.247, 0.25], ["Sn", "8f", 0, 0.1636, 0.6634]], "relaxed_in": "r²SCAN", "starting_structure": "a calculated one from the Materials Project"}, "ground_state": {"method": "r²SCAN", "program": "dft", "energy_above_hull_meV_per_atom": 0, "magnetic_order": "none"}, "notes_on_the_results": {"notes": ["The same calculation in plain r²SCAN gives 307.19 eV. Part of that difference is the core's own, and alike in all of the element's crystals."]}, "run_times": {"this_property": ["HSE06 single point (12 atoms, 144 k-points): 5.3 min on 16 vCPUs (AMD EPYC).", "HSE06 ΔSCF core-level binding energy from a ground state and a spin-polarised core-hole run (48 atoms, 32 k-points): 58 min on 32 vCPUs (AMD EPYC).", "r²SCAN single point (12 atoms, 128 k-points): 15 s on 16 vCPUs (Intel Xeon).", "r²SCAN ΔSCF core-level binding energy from a ground state and a spin-polarised core-hole run (48 atoms, 32 k-points): 5.2 min on 16 vCPUs (AMD EPYC).", "Together these used 34 vCPU-hours."]}}